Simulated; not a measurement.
{"material": "amorphous Ge₂₈As₁₅Se₅₇", "family": "infrared chalcogenide glasses", "design": {"base": "Se", "second": "As", "second_percent": 15, "third": "Ge", "third_percent": 28, "fourth": null, "fourth_percent": 0}, "nominal_atomic_percent": {"As": 15.0, "Ge": 28.0, "Se": 57.0}, "method": "One cell of this glass, which learned potentials quenched from the melt and DFT then relaxed. One cell's values scatter about the glass's. The melts were cooled under a load, which was chosen to bring six trial glasses near their measured densities. So fast a quench leaves more disorder than a real glass has, and the composition may really crystallise or unmix. VASP then calculated the cells in r²SCAN+rVV10 at one k-point, without spin. A cell counts as relaxed if no force is over 0.15 eV/Å. A learned potential proposes how the ions follow a strain or a field, and directions in which it slides are pinned. That can leave one cell's modulus a fifth too high. The moduli are Voigt's averages, an upper bound. Neighbours are counted within 0.4 Å of the sum of their covalent radii but not across four-membered rings, and their means are over the atoms. The mean bond length averages each kind of bond's median. The formation energy is from the elements' crystals and molecules, whose runs had their own cutoff and k-meshes, with no correction. The electrons' responses are plain r²SCAN's. The spectrum is of independent electrons on a finer mesh, with the empty bands raised by HSE06's shift. Tauc's line is fitted where α is 100,000 to 400,000 per cm. The index is at 1550 nm, from that spectrum alone. The index leaves out the defects' absorption, below the Tauc gap or under 0.25 eV in r²SCAN. A nearly gapless cell's index can be a fifth from the others'.", "check_against_measurements": {"summary": "Against measurements on chalcogenide films and glasses, this method's mean error, and its root-mean-square error in a change, were: density 3% low and 4% (32 cases, and 1 with no value); Young's modulus 14% low and 20% (32 cases); index 7% high and 11% (18 cases); dielectric constant κ 4% high and 24% (8 cases, and 2 with no value); Tauc gap 22% low and 29% (27 cases). Over amorphous materials of all sorts, they were 1% high and 2% for 50 bond lengths, and 1% high and 13% for 53 coordination numbers. Between like materials the Tauc gap did no better than predicting no change. There were too few cases to judge dielectric constant κ. No formation energy or thermal conductivity was compared.", "properties": {"density": {"bar": "met", "least_change_taken_as_resolved": "10%"}, "Young's modulus": {"bar": "missed, with an error in a change of 20%, against a bar of 13% and 44% for predicting no change", "least_change_taken_as_resolved": "22%"}, "refractive index": {"bar": "missed, with an error in a change of 11%, against a bar of 3.5% and 22% for predicting no change", "least_change_taken_as_resolved": "13%"}, "mean bond length": {"bar": "missed, with an error in a change of 2.7% among films, against a bar of 2% and 22% for predicting no change", "least_change_taken_as_resolved": "4%"}, "mean coordination number": {"bar": "missed, with an error in a change of 13% (15% among films), against a bar of 10% and 69% for predicting no change", "least_change_taken_as_resolved": "17%"}}, "failed": {"Tauc gap, between like materials": "an error in a change of 29%, against a bar of 9% and 24% for predicting no change"}}, "atoms_in_the_cell": {"As": 16, "Ge": 29, "Se": 59}, "density_g_per_cm3": 4.406, "youngs_modulus_gpa": 20.094, "mean_coordination": 2.673, "mean_bond_length_angstrom": 2.405, "formation_energy_ev_per_atom": -0.132, "bulk_modulus_gpa": 15.078, "shear_modulus_gpa": 7.862, "failures": [], "structure_from_the_learned_potential": {"cubic_cell_side_angstrom": 14.352, "positions_angstrom": {"As": [[0.214, 12.983, 8.477], [3.268, 3.627, 12.304], [13.235, 11.964, 10.299], [2.973, 14.289, 3.565], [5.194, 8.118, 8.244], [9.291, 0.944, 13.843], [6.698, 6.597, 13.512], [1.673, 1.828, 11.737], [2.966, 5.948, 6.147], [1.617, 5.492, 12.363], [9.22, 9.437, 0.539], [4.043, 0.195, 9.729], [2.953, 3.277, 0.402], [13.634, 4.775, 4.166], [11.176, 2.488, 6.407], [11.999, 7.887, 2.351]], "Ge": [[2.513, 12.461, 9.878], [11.744, 0.603, 14.063], [13.203, 7.121, 6.716], [8.591, 9.085, 7.816], [10.886, 3.988, 10.317], [7.244, 2.471, 2.106], [10.801, 0.468, 3.404], [7.447, 9.228, 11.135], [8.857, 6.977, 0.342], [0.252, 13.32, 1.422], [9.684, 9.31, 4.631], [7.174, 12.914, 11.986], [13.678, 1.096, 8.95], [5.774, 0.265, 7.9], [0.226, 3.999, 6.307], [13.731, 2.486, 12.524], [11.65, 11.165, 7.262], [8.189, 13.705, 1.067], [5.03, 4.436, 1.155], [2.787, 11.824, 2.952], [10.809, 7.244, 11.63], [2.524, 11.379, 13.797], [6.018, 3.832, 7.365], [2.23, 9.04, 11.739], [7.813, 2.767, 9.464], [7.042, 7.036, 3.392], [13.52, 9.461, 9.96], [0.704, 6.79, 3.897], [3.906, 12.124, 6.283]], "Se": [[0.7, 9.914, 13.341], [3.443, 7.084, 12.289], [11.916, 9.644, 4.063], [1.374, 8.662, 9.548], [9.489, 11.204, 6.167], [12.433, 0.644, 11.733], [10.408, 6.188, 9.52], [9.32, 13.907, 11.862], [13.615, 12.074, 6.378], [3.034, 6.352, 3.749], [12.921, 4.455, 11.425], [11.07, 12.143, 9.335], [7.924, 0.468, 8.872], [12.995, 2.475, 0.457], [0.494, 11.321, 2.628], [11.603, 9.443, 0.574], [6.226, 0.366, 1.966], [3.785, 10.933, 11.771], [11.815, 5.984, 5.111], [5.46, 1.905, 6.151], [0.565, 8.364, 5.703], [5.376, 6.868, 1.173], [3.997, 10.805, 1.172], [2.301, 13.829, 5.849], [8.38, 4.083, 7.525], [6.34, 9.569, 6.875], [6.187, 8.941, 13.099], [1.314, 2.474, 9.457], [7.005, 7.338, 9.679], [2.548, 3.568, 6.205], [0.008, 7.856, 1.9], [10.592, 5.839, 13.534], [8.069, 9.495, 2.833], [9.36, 12.851, 2.901], [14.027, 5.41, 8.162], [5.262, 0.051, 11.782], [9.569, 2.457, 2.465], [6.855, 3.509, 14.3], [5.549, 3.526, 9.663], [10.98, 2.106, 8.816], [9.132, 7.441, 5.963], [13.063, 7.956, 11.753], [8.891, 3.394, 11.48], [1.847, 13.616, 13.996], [5.398, 5.983, 6.467], [5.685, 3.8, 3.368], [10.149, 0.479, 5.894], [7.116, 11.962, 14.148], [7.005, 11.343, 10.139], [3.231, 10.889, 8.151], [0.842, 0.778, 2.85], [6.126, 12.94, 6.235], [9.769, 9.373, 11.631], [13.692, 1.746, 6.453], [1.318, 5.024, 0.388], [8.918, 5.861, 2.408], [3.773, 10.459, 4.597], [12.394, 12.921, 0.736], [11.967, 8.782, 8.101]]}}, "structure_relaxed_by_dft": {"cubic_cell_side_angstrom": 14.425, "positions_angstrom": {"As": [[0.199, 13.184, 8.602], [3.303, 3.697, 12.454], [13.103, 12.011, 10.181], [3.09, 0.023, 3.502], [4.986, 8.746, 9.023], [9.395, 0.888, 13.943], [6.738, 6.551, 13.496], [1.738, 1.878, 11.812], [3.075, 5.841, 6.101], [1.65, 5.562, 12.527], [9.276, 9.373, 0.345], [3.992, 0.24, 9.945], [2.969, 3.315, 0.476], [13.712, 4.809, 4.268], [11.207, 2.404, 6.632], [12.002, 7.921, 2.435]], "Ge": [[2.461, 12.564, 9.937], [11.856, 0.608, 14.157], [13.328, 7.199, 6.847], [8.432, 9.039, 7.611], [10.921, 4.005, 10.335], [7.362, 2.38, 2.116], [10.897, 0.321, 3.474], [7.548, 9.233, 11.303], [8.951, 6.897, 0.201], [0.303, 13.449, 1.473], [9.537, 9.342, 4.522], [7.273, 12.934, 12.096], [13.849, 1.241, 9.093], [5.682, 0.375, 8.105], [0.254, 4.028, 6.394], [13.826, 2.491, 12.553], [11.458, 12.324, 6.576], [8.349, 13.676, 1.088], [5.122, 4.341, 1.189], [2.87, 11.966, 2.97], [10.95, 7.251, 11.569], [2.511, 11.472, 13.862], [6.035, 3.854, 7.354], [2.18, 9.14, 11.782], [7.786, 2.831, 9.569], [7.166, 7.03, 3.327], [13.523, 9.527, 9.784], [0.703, 6.806, 3.913], [3.95, 12.253, 6.375]], "Se": [[0.669, 10.012, 13.403], [3.42, 7.19, 12.336], [11.829, 9.684, 4.144], [1.375, 8.724, 9.585], [8.729, 10.986, 5.969], [12.628, 0.554, 11.872], [10.47, 6.183, 9.475], [9.434, 13.929, 11.953], [13.858, 12.48, 6.465], [2.996, 6.215, 3.679], [13.033, 4.401, 11.347], [11.064, 12.215, 9.014], [7.844, 0.516, 9.051], [13.112, 2.529, 0.421], [0.564, 11.447, 2.687], [11.662, 9.408, 0.584], [6.386, 0.254, 2.018], [3.817, 10.934, 11.917], [11.926, 6.019, 5.277], [5.438, 1.881, 6.235], [0.605, 8.381, 5.687], [5.415, 6.755, 1.088], [4.015, 10.934, 1.16], [2.515, 14.06, 5.827], [8.405, 4.024, 7.565], [5.993, 9.268, 7.018], [6.335, 8.946, 13.323], [1.547, 2.505, 9.498], [6.871, 7.444, 9.919], [2.555, 3.478, 6.198], [14.375, 7.909, 1.952], [10.748, 5.822, 13.465], [8.041, 9.433, 2.571], [9.497, 12.769, 2.939], [14.25, 5.474, 8.226], [5.348, 14.413, 11.913], [9.691, 2.331, 2.553], [6.903, 3.38, 14.36], [5.534, 3.652, 9.677], [10.911, 2.011, 8.954], [8.961, 7.379, 5.72], [13.182, 8.001, 11.627], [8.939, 3.449, 11.553], [1.845, 13.734, 14.081], [5.473, 5.85, 6.272], [5.806, 3.698, 3.381], [10.23, 0.319, 6.046], [7.235, 11.96, 14.268], [7.108, 11.342, 10.294], [2.952, 11.015, 8.091], [0.924, 0.866, 2.867], [6.181, 12.898, 6.779], [9.907, 9.378, 11.698], [13.815, 1.773, 6.601], [1.464, 5.186, 0.517], [9.023, 5.829, 2.296], [4.003, 10.687, 4.592], [12.468, 13.065, 0.911], [12.131, 8.946, 7.917]]}}, "run_times": ["melt and quench on a learned NEP in LAMMPS, and an anneal on PET-MAD-S 1.6, 6 runs (96 to 104 atoms): 1,084 to 1,409 s each on 4 vCPUs (AMD EPYC).", "r²SCAN+rVV10 relaxation in VASP, 6 runs (96 to 104 atoms): 362 to 4,520 s each on 16 vCPUs (AMD EPYC).", "r²SCAN response to a field in VASP, 4 runs (96 to 104 atoms): 1,426 to 3,274 s each on 16 vCPUs (AMD EPYC, Intel Xeon).", "r²SCAN+rVV10 force constants in VASP, 4 runs (96 to 104 atoms): 487 to 794 s each on 16 vCPUs (AMD EPYC, Intel Xeon).", "r²SCAN+rVV10 elastic constants in VASP, 6 runs (96 to 104 atoms): 646 to 1,366 s each on 16 vCPUs (AMD EPYC).", "HSE06 levels in VASP, 4 runs (96 to 104 atoms): 152 to 299 s each on 16 vCPUs (AMD EPYC, Intel Xeon).", "r²SCAN optical spectrum in VASP, 4 runs (96 to 104 atoms): 411 to 977 s each on 16 vCPUs (AMD EPYC, Intel Xeon)."]}